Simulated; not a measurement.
{"formula": "BaRh2Ge4S6", "space_group": "Pbca", "property": "surface energy and band edges", "of": {"face": "(1 0 0)", "termination": "S, with Ge at 0.09 Å beneath it as cut"}, "method": {"name": "r²SCAN on a slab, with HSE06 for the band edges that are marked so", "program": "dft", "known_error": "In our tests on ten faces, ionisation energies were on average 0.4 eV off in HSE06 and 0.8 in r²SCAN, and up to 1.1 and 1.7 too low (MgO), and seven faces' affinities 0.3 and 0.4 eV off on average, and up to 0.9 and 1.2; the surface energy is untested."}, "notes": ["The band edges are the crystal's own, and leave out the face's states in the gap.", "The cut breaks 4.6 Ba–S (3.31 to 3.35 Å), 2.3 Ge–S (2.44 Å), 2.3 Rh–Ge (2.39 Å) and 2.3 Rh–S (2.50 Å) bonds per nm², besides 2.3 Ge–S (3.14 Å) contacts, for the two new faces together.", "The slab is bare and stoichiometric. A learned potential (PET-OMat) chose its cut and starting positions, from which r²SCAN relaxed it, with its middle held. A reconstruction may have been missed.", "The remaining notes are on the crystal's structure and ground state.", "The gap in r²SCAN is typically 20 to 30% too narrow, by our tests."], "structure": {"cell": {"a": 5.93, "b": 29.333, "c": 5.989}, "sites": [["Ba", "4a", 0, 0, 0], ["Rh", "8c", 0.0126, 0.2005, 0.4953], ["Ge", "8c", 0.0815, 0.6234, 0.9187], ["Ge", "8c", 0.1101, 0.6841, 0.3799], ["S", "8c", 0.0041, 0.5516, 0.0044], ["S", "8c", 0.0119, 0.1135, 0.9625], ["S", "8c", 0.1258, 0.2233, 0.8813]], "relaxed_in": "r²SCAN", "starting_structure": "a measured one from the Crystallography Open Database", "slab": {"atoms": 156, "thickness_A": 17.8, "surface_cell": {"a": 5.99, "b": 29.33, "gamma": 90.0}}}, "values": {"surface_energy_J_per_m2": 0.76, "ionisation_energy_eV": 5.36, "electron_affinity_eV": 3.77, "ionisation_energy_hse06_eV": 5.57, "electron_affinity_hse06_eV": 3.51, "gap_at_face_eV": 0.52, "filled_surface_states_above_valence_top_eV": 0.47, "empty_surface_states_below_conduction_bottom_eV": 0.59, "tensile_surface_stress_averaged_over_directions_N_per_m": 0.2, "outer_atoms_move_out_from_slab_middle_A": {"S": -0.15}}, "ground_state": {"method": "r²SCAN", "program": "dft", "energy_above_hull_meV_per_atom": 13, "magnetic_order": "none"}, "notes_on_the_results": {"notes": ["The band edges in HSE06 rest on its gap for the crystal, of 2.06 eV. In our tests on eight semiconductors of Ru or Ir, HSE06's gaps were 0.3 eV wider than measured on average, and r²SCAN's were the nearer in six."]}, "run_times": {"this_property": ["The learned potential PET-OMat, first guess at the structure, which DFT may not use (52 atoms): 10 s on 4 vCPUs (Intel Xeon).", "The learned potential PET-OMat, screening and relaxations of candidate slabs, 4 runs: from 3.4 min (at most 128 atoms, 1 face) to 10 min (at most 200 atoms, 6 faces) on 16 vCPUs (AMD EPYC), summing to 26 min.", "r²SCAN relaxation in a fixed cell, 4 runs (cell with vacuum): from 44 s (104 atoms, 9 k-points, 2 steps) to 6.2 min (156 atoms, 4 k-points, 6 steps) on 16 vCPUs, summing to 10 min.", "r²SCAN relaxation in a fixed cell (52 atoms, 9 k-points, cell with vacuum, 5 steps): 1.9 min on 4 vCPUs (Intel Xeon 6975P-C).", "r²SCAN relaxation in a fixed cell (104 atoms, 3 k-points, cell with vacuum, 7 steps): 6 s on one H100 GPU.", "r²SCAN single point, 6 runs: from 37 s (52 atoms, 16 k-points) to 3.7 min (52 atoms, 16 k-points, cell with vacuum) on 4 vCPUs, summing to 14 min.", "r²SCAN single point, 6 runs (cell with vacuum): from 19 s (52 atoms, 9 k-points) to 3.4 min (156 atoms, 5 k-points) on 16 vCPUs, summing to 11 min.", "r²SCAN single point with band energies, 5 runs: from 11 s (52 atoms, 18 k-points, bands at 1 k-point) to 19 min (156 atoms, 5 k-points, bands at 13 k-points, cell with vacuum) on 16 vCPUs, summing to 31 min.", "HSE06 single point with band energies (52 atoms, 9 k-points, bands at 2 k-points): 55 s on 32 vCPUs (Intel Xeon).", "HSE06 single point, 3 runs (cell with vacuum): from 1.9 min (52 atoms, 9 k-points) to 19 min (104 atoms, 3 k-points) on 16 vCPUs, summing to 29 min.", "Together these used 30 vCPU-hours and 6 s of an H100.", "These runs were for 3 cuts of its faces together."]}}